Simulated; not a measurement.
{"material": "amorphous SiO₂/largely crystalline HfO₂ with an oxide layer of 50% Ge and 50% Zr", "family": "dipole layers between amorphous silica and largely crystalline hafnia", "design": {"dopant": "Ge", "codopant": "Zr", "share": 50}, "added_cations_1e14_per_cm2": {"Ge": 3.63, "Zr": 3.63}, "method": "Learned potentials made this structure. NEP89 quenched the two films, and PET-MAD relaxed them, and then, with every mass set to 25 u, melted the middle of the stack at 5000 K, held it at 3200 K for 4.5 ps, cooled it to 1400 K in 9 ps and then to 100 K, and relaxed it. r²SCAN at 500 eV (PAW, Γ point, dipole correction) then relaxed it for up to 12 steps, towards 0.12 eV/Å. Atoms tagged 0 stayed where the potentials put them, and those tagged 2 moved as one body. The undoped stacks' and crystalline oxides' values were calculated beforehand in the DFT code, with the same PAW files. A threshold shift is the vacuum step of a blank, which is the same stack with a layer of HfO₂, less this stack's.", "check_against_measurements": "This method missed its check: for six elements, differences between mean shifts were 0.32 V off, where 0.25 was allowed and predicting no change gives 0.44. That supports a large change's direction, and not its size. The other quantities are unchecked. No measured shift was compared for Ge. No measured shift was compared for Zr.", "limits": "There is no silicon channel, gate metal or fixed charge, and the layer was put at the interface by hand. The potentials have no explicit long-range electrostatics. PET-MAD's energies favour large dipoles more than r²SCAN's do, so it probably exaggerates differences between layers. The slab's free faces can set its gap. The melt's height is fixed by an assumed volume for each oxide, which the added thickness mostly repeats.", "note": "This is one small glass. Its step scatters from glass to glass by 0.6 to 1.2 V, depending on the layer, so only the mean of many is a prediction. A state's shares are as the DFT code divides it among the atoms, and another division would give other shares.", "zero_of_the_shifts": "The blank only adds HfO₂ to HfO₂, which should shift nothing, yet its vacuum step lies 0.26 ± 0.05 V from that of the stack with no layer, for an unknown cause. So the zero of these shifts is unsure by about that much, and those from the blank were mostly more negative than the measured ones. This layer's mean shift is negative from the blank and positive from the stack with no layer, so the calculation doesn't show which way it moves a threshold.", "threshold_shift_of_all_cells_V": {"mean": -0.046, "standard_error": 0.062, "cells": 127, "mean_from_the_stack_with_no_layer": 0.218}, "r2SCAN": {"vacuum_step_hafnia_less_silica_eV": -1.7, "slab_gap_eV": 4.389, "highest_filled_state_shares": {"O": 0.96, "Si": 0.03, "Hf": 0.0, "Ge": 0.01, "Zr": 0.01}, "lowest_empty_state_shares": {"O": 0.43, "Si": 0.0, "Hf": 0.48, "Ge": 0.05, "Zr": 0.04}, "threshold_shift_V": 0.005, "largest_force_left_eV_per_angstrom": 0.11, "dopants": {"Ge": {"effective_coordination_number": 4.13, "oxygen_bond_angstrom": 1.771, "share_of_its_oxygens_on_Si": 0.41, "share_of_its_oxygens_on_Hf": 0.53}, "Zr": {"effective_coordination_number": 5.42, "oxygen_bond_angstrom": 2.078, "share_of_its_oxygens_on_Si": 0.26, "share_of_its_oxygens_on_Hf": 0.74}}, "Si_O_Si_bridges": 41, "oxygens_on_one_Si": 14, "O_O_bonds": 0}, "structure_from_the_learned_potentials": {"cell_angstrom": [10.5, 10.5, 29.0], "elements": "O O O O O Si Si O O O O O O O Si O O Si O O O Si Si Si Si O O Si O O O Si O Si O O O O O O O Si O O O Si O Si O O Si Si O O Si O Si O O Si Si O O O Si O Si O O Si O Si O O O O Hf Hf O Hf Hf O O O O O O O O Hf O O Hf Hf O Hf O Hf Hf O O O Hf O Hf Hf O Hf O Hf O O O O Hf O Hf Hf O Hf O Hf O Hf O O O O O O O O O O O O O O O Hf Hf Hf O O O O O Ge Ge O O O Zr O O Zr Ge O O O O Zr O Ge O O O Zr", "tags": "000100001100000111100001011101001111100100100110101111101101001110011110211212212211111222212122211111211222112122121222111211122212112221212112111111111111111111111111", "positions_angstrom": [[8.595, 2.858, 5.106], [7.49, 2.323, 7.416], [4.572, 2.184, 7.701], [2.273, 7.934, 18.115], [8.938, 7.068, 8.358], [7.246, 3.088, 6.007], [4.482, 1.883, 6.112], [7.182, 4.684, 6.29], [7.494, 2.247, 16.507], [3.075, 0.902, 9.374], [0.291, 10.341, 7.771], [3.583, 8.041, 5.654], [9.866, 8.601, 6.064], [5.073, 6.066, 6.218], [10.054, 2.414, 5.708], [10.292, 4.212, 11.628], [1.044, 6.636, 12.126], [4.249, 2.006, 9.283], [2.656, 4.861, 12.372], [5.875, 2.416, 5.427], [7.478, 7.368, 6.256], [3.532, 6.531, 6.258], [8.811, 2.454, 8.338], [9.308, 8.132, 13.979], [6.568, 6.095, 6.793], [8.981, 3.684, 9.323], [2.636, 9.1, 10.482], [2.237, 2.169, 13.853], [2.935, 6.519, 7.779], [3.729, 3.401, 9.948], [10.207, 0.818, 5.37], [3.209, 9.513, 6.242], [9.551, 3.839, 14.565], [1.428, 9.856, 14.362], [2.42, 9.502, 15.655], [3.625, 7.383, 12.108], [8.991, 1.141, 9.237], [2.65, 5.409, 5.445], [6.499, 6.269, 8.414], [7.188, 10.248, 11.226], [4.184, 0.282, 5.866], [2.167, 3.931, 5.986], [0.716, 5.253, 9.309], [8.343, 9.506, 7.883], [10.048, 2.59, 7.318], [7.774, 6.68, 9.414], [4.649, 9.94, 12.025], [9.527, 10.202, 8.78], [5.227, 4.089, 12.265], [0.786, 3.398, 5.282], [2.515, 6.295, 11.592], [3.326, 8.968, 11.964], [9.578, 9.382, 10.18], [5.059, 9.62, 9.528], [9.892, 4.757, 10.143], [2.064, 4.099, 7.62], [3.448, 9.824, 9.297], [2.996, 5.863, 10.088], [1.741, 9.798, 5.646], [5.791, 4.55, 13.744], [8.673, 8.107, 7.088], [3.147, 9.31, 7.844], [8.645, 5.788, 10.438], [7.899, 8.485, 14.916], [8.258, 9.019, 11.084], [3.262, 2.797, 5.581], [2.335, 5.307, 8.691], [7.32, 7.914, 10.347], [5.433, 1.507, 10.32], [5.648, 10.446, 10.81], [8.834, 8.571, 12.506], [0.245, 10.005, 6.18], [4.015, 2.679, 23.827], [5.62, 0.77, 18.498], [2.419, 4.543, 18.098], [1.573, 2.678, 23.888], [9.15, 0.942, 19.723], [2.722, 4.428, 23.462], [9.223, 7.927, 21.873], [1.204, 9.626, 18.668], [0.134, 6.177, 22.363], [9.263, 9.683, 23.824], [7.916, 6.199, 19.891], [2.49, 6.059, 16.032], [2.585, 9.617, 20.139], [2.623, 2.54, 19.734], [10.386, 4.479, 18.249], [9.263, 2.682, 23.826], [6.821, 2.68, 23.88], [2.721, 0.927, 23.461], [6.502, 0.93, 22.062], [8.475, 1.082, 14.515], [7.968, 4.429, 23.455], [3.768, 4.421, 19.74], [1.573, 9.676, 23.886], [0.136, 2.679, 22.357], [9.225, 0.936, 21.87], [7.577, 0.123, 15.964], [3.891, 0.878, 19.754], [5.159, 9.522, 20.144], [4.62, 4.641, 14.851], [2.242, 9.378, 13.066], [2.722, 7.926, 23.463], [1.761, 3.657, 14.4], [6.313, 2.897, 18.166], [5.384, 6.18, 22.353], [6.498, 4.43, 22.064], [7.969, 7.929, 23.455], [5.666, 10.474, 15.873], [3.137, 4.067, 16.037], [3.975, 0.93, 21.876], [10.316, 7.94, 18.312], [6.822, 6.18, 23.879], [4.015, 9.682, 23.833], [8.913, 7.966, 19.805], [3.973, 7.934, 21.876], [3.445, 7.729, 16.295], [7.972, 0.93, 23.453], [1.25, 0.929, 22.072], [0.137, 9.677, 22.357], [10.379, 6.18, 20.222], [1.067, 6.194, 18.594], [5.104, 2.735, 20.12], [5.384, 2.679, 22.354], [7.848, 2.467, 19.588], [2.044, 2.396, 16.666], [10.321, 2.69, 20.201], [1.248, 4.43, 22.076], [1.575, 6.177, 23.894], [4.018, 6.18, 23.83], [10.38, 9.66, 20.227], [6.823, 9.68, 23.881], [8.069, 0.039, 17.939], [6.814, 3.36, 14.076], [9.22, 4.436, 21.871], [3.971, 4.434, 21.873], [9.263, 6.179, 23.835], [3.622, 1.864, 14.623], [1.25, 7.924, 22.074], [3.74, 7.847, 19.749], [5.384, 9.68, 22.358], [8.934, 4.364, 19.701], [5.079, 4.628, 18.248], [6.5, 7.931, 22.064], [7.573, 4.472, 18.189], [4.963, 7.87, 15.055], [6.911, 6.365, 16.455], [6.549, 7.163, 14.989], [8.229, 2.798, 14.894], [1.197, 0.96, 14.178], [5.096, 6.245, 20.221], [0.181, 0.89, 18.293], [6.419, 6.234, 18.379], [10.481, 9.132, 14.549], [6.56, 6.014, 13.66], [1.143, 2.777, 18.357], [6.643, 9.865, 19.037], [4.613, 2.654, 16.951], [9.729, 6.6, 14.111], [2.685, 2.228, 12.275], [7.158, 8.216, 18.594], [3.942, 0.911, 16.331], [2.541, 6.18, 19.994], [3.661, 3.587, 11.712], [4.684, 7.544, 17.917], [7.864, 9.862, 20.33], [2.941, 0.274, 18.026], [0.296, 5.019, 13.345]]}, "structure_after_r2SCAN": {"cell_angstrom": [10.5, 10.5, 29.0], "elements": "O O O O O Si Si O O O O O O O Si O O Si O O O Si Si Si Si O O Si O O O Si O Si O O O O O O O Si O O O Si O Si O O Si Si O O Si O Si O O Si Si O O O Si O Si O O Si O Si O O O O Hf Hf O Hf Hf O O O O O O O O Hf O O Hf Hf O Hf O Hf Hf O O O Hf O Hf Hf O Hf O Hf O O O O Hf O Hf Hf O Hf O Hf O Hf O O O O O O O O O O O O O O O Hf Hf Hf O O O O O Ge Ge O O O Zr O O Zr Ge O O O O Zr O Ge O O O Zr", "tags": "000100001100000111100001011101001111100100100110101111101101001110011110211212212211111222212122211111211222112122121222111211122212112221212112111111111111111111111111", "positions_angstrom": [[8.595, 2.858, 5.106], [7.49, 2.323, 7.416], [4.572, 2.184, 7.701], [2.786, 7.671, 18.057], [8.938, 7.068, 8.358], [7.246, 3.088, 6.007], [4.482, 1.883, 6.112], [7.182, 4.684, 6.29], [7.898, 2.001, 16.356], [3.218, 0.816, 9.445], [0.291, 10.341, 7.771], [3.583, 8.041, 5.654], [9.866, 8.601, 6.064], [5.073, 6.066, 6.218], [10.054, 2.414, 5.708], [10.422, 4.175, 11.573], [1.28, 6.548, 12.146], [4.368, 1.936, 9.285], [2.868, 4.749, 12.374], [5.875, 2.416, 5.427], [7.478, 7.368, 6.256], [3.532, 6.531, 6.258], [8.811, 2.454, 8.338], [9.605, 7.966, 13.9], [6.568, 6.095, 6.793], [9.014, 3.683, 9.318], [2.836, 8.948, 10.458], [2.519, 2.007, 13.868], [2.935, 6.519, 7.779], [3.87, 3.313, 9.975], [10.207, 0.818, 5.37], [3.209, 9.513, 6.242], [9.87, 3.59, 14.426], [1.735, 9.653, 14.358], [2.752, 9.25, 15.615], [3.884, 7.24, 12.059], [8.978, 1.135, 9.233], [2.65, 5.409, 5.445], [6.499, 6.269, 8.414], [7.352, 10.201, 11.238], [4.184, 0.282, 5.866], [2.167, 3.931, 5.986], [0.736, 5.307, 9.294], [8.343, 9.506, 7.883], [10.048, 2.59, 7.318], [7.793, 6.654, 9.418], [4.847, 9.835, 11.971], [9.527, 10.202, 8.78], [5.435, 3.925, 12.229], [0.786, 3.398, 5.282], [2.727, 6.184, 11.582], [3.565, 8.823, 11.912], [9.671, 9.349, 10.145], [5.211, 9.562, 9.461], [9.938, 4.75, 10.126], [2.064, 4.099, 7.62], [3.587, 9.747, 9.284], [3.093, 5.735, 10.063], [1.741, 9.798, 5.646], [6.15, 4.314, 13.651], [8.673, 8.107, 7.088], [3.147, 9.31, 7.844], [8.685, 5.766, 10.433], [8.22, 8.276, 14.864], [8.4, 8.956, 11.092], [3.262, 2.797, 5.581], [2.335, 5.307, 8.691], [7.397, 7.881, 10.39], [5.607, 1.43, 10.256], [5.825, 10.375, 10.753], [9.069, 8.459, 12.462], [0.245, 10.005, 6.18], [4.552, 2.386, 23.718], [6.172, 0.51, 18.457], [2.923, 4.231, 18.023], [2.11, 2.385, 23.778], [9.66, 0.655, 19.61], [3.259, 4.135, 23.352], [9.76, 7.634, 21.764], [1.73, 9.355, 18.581], [0.671, 5.884, 22.254], [9.8, 9.39, 23.714], [8.44, 5.918, 19.783], [2.908, 5.823, 16.034], [3.118, 9.348, 20.052], [3.16, 2.246, 19.645], [10.891, 4.192, 18.139], [9.8, 2.389, 23.716], [7.358, 2.387, 23.771], [3.258, 0.635, 23.351], [7.039, 0.637, 21.953], [8.807, 0.813, 14.35], [8.505, 4.136, 23.345], [4.295, 4.14, 19.64], [2.11, 9.383, 23.777], [0.673, 2.386, 22.248], [9.762, 0.643, 21.76], [7.969, -0.144, 15.841], [4.431, 0.594, 19.649], [5.701, 9.218, 20.032], [5.066, 4.428, 14.843], [2.502, 9.211, 13.035], [3.259, 7.634, 23.354], [2.086, 3.495, 14.426], [6.805, 2.623, 18.06], [5.921, 5.887, 22.244], [7.035, 4.137, 21.954], [8.506, 7.636, 23.346], [6.05, 10.236, 15.785], [3.578, 3.802, 15.979], [4.512, 0.637, 21.766], [10.832, 7.653, 18.205], [7.359, 5.887, 23.769], [4.552, 9.389, 23.723], [9.441, 7.677, 19.692], [4.51, 7.641, 21.767], [3.876, 7.485, 16.233], [8.508, 0.637, 23.343], [1.787, 0.636, 21.962], [0.674, 9.384, 22.247], [10.91, 5.888, 20.106], [1.594, 5.911, 18.474], [5.639, 2.468, 20.02], [5.921, 2.386, 22.245], [8.385, 2.191, 19.456], [2.499, 2.093, 16.593], [10.846, 2.401, 20.102], [1.785, 4.137, 21.966], [2.112, 5.884, 23.784], [4.555, 5.887, 23.72], [10.907, 9.371, 20.124], [7.36, 9.388, 23.772], [8.568, -0.214, 17.796], [7.153, 3.074, 13.867], [9.756, 4.143, 21.761], [4.508, 4.141, 21.764], [9.8, 5.886, 23.725], [3.979, 1.756, 14.536], [1.787, 7.631, 21.965], [4.264, 7.568, 19.651], [5.921, 9.388, 22.248], [9.449, 4.089, 19.584], [5.58, 4.354, 18.134], [7.037, 7.638, 21.955], [8.073, 4.196, 18.091], [5.364, 7.588, 14.965], [7.369, 6.061, 16.331], [6.949, 6.885, 14.899], [8.559, 2.528, 14.713], [1.533, 0.766, 14.236], [5.624, 5.959, 20.113], [0.701, 0.603, 18.203], [6.929, 5.955, 18.271], [10.779, 8.941, 14.515], [6.95, 5.759, 13.55], [1.649, 2.496, 18.309], [7.178, 9.578, 18.919], [5.052, 2.352, 16.895], [9.979, 6.423, 14.046], [2.865, 2.095, 12.272], [7.689, 7.931, 18.471], [4.321, 0.676, 16.191], [3.066, 5.894, 19.876], [3.851, 3.449, 11.722], [5.179, 7.259, 17.808], [8.397, 9.577, 20.216], [3.473, -0.015, 17.935], [0.567, 4.864, 13.284]]}, "run_times": ["melt and quench of 2 cells with the learned potential PET-MAD, 64 runs (168 atoms): 2,109 to 6,136 s each on 4 vCPUs (AMD EPYC, Intel Xeon).", "r²SCAN relaxation, 128 runs (168 atoms): 109 to 1,569 s each on 16 vCPUs (AMD EPYC, Intel Xeon).", "HSE06 single point, 4 runs (168 atoms): 424 to 1,477 s each on 16 vCPUs (AMD EPYC, Intel Xeon)."]}